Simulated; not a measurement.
{"formula": "Sr2GeSe4", "space_group": "Ama2", "property": "point defect", "of": {"defect": "Se vacancy", "site": ["Se", "8c", 0.0605, 0.2828, 0.1435]}, "method": {"name": "r²SCAN+rVV10 supercell at one k-point, searched from several starting structures in PBEsol, corrected for its size, and set against HSE06's band edges", "program": "VASP 6.6.1, with our DFT code for the band edges and the permittivity, and pydefect 0.10.1 for the correction", "known_error": "Seven anion vacancies' levels were 0.6 eV from measured ones on average; formation energies were 0.5 eV off for Schottky and Frenkel pairs, nearly all in halides, and a like calculation of neutral oxygen vacancies was 0.8 eV off."}, "notes": ["The remaining notes are on the crystal's structure and ground state.", "The gap in r²SCAN+rVV10 is typically 20 to 30% too narrow, by our tests."], "caution": "Some of these results are doubtful; see the notes after them.", "structure": {"cell": {"a": 10.277, "b": 10.537, "c": 7.426}, "sites": [["Sr", "4a", 0, 0, 0], ["Sr", "4b", 0.25, 0.1921, 0.4456], ["Ge", "4b", 0.25, 0.2749, 0.9635], ["Se", "4b", 0.25, 0.0763, 0.8119], ["Se", "4b", 0.25, 0.4312, 0.7342], ["Se", "8c", 0.0605, 0.2828, 0.1435]], "relaxed_in": "r²SCAN+rVV10", "starting_structure": "a measured one from the Crystallography Open Database"}, "values": {"host_band_gap_eV": 2.7, "stable_charges": [2, 1, 0], "further_charges_may_be_stable": true, "transition_levels": [{"charges": "+2/+1", "above_valence_band_eV": 0.7, "below_conduction_band_eV": 2.0}, {"charges": "+1/0", "above_valence_band_eV": 0.88, "below_conduction_band_eV": 1.83}], "formation_energy_with_fermi_level_at_valence_band_top_eV": {"+2": 0.01, "+1": 0.71, "0": 1.58}, "formation_energy_with_fermi_level_in_mid_gap_eV": 1.58, "growth_for_these_energies": {"favours_the_defect": "most", "chemical_potentials_from_elements_at_0_K_eV": {"Se": -0.36}, "in_equilibrium_with": ["solid SrSe from the Materials Project", "solid Sr₂Ge₂Se₅ from the Materials Project"]}, "opposite_growth": {"chemical_potentials_from_elements_at_0_K_eV": {"Se": -0.11}, "in_equilibrium_with": ["solid Sr₂GeSe₅ (structure by analogy)"], "adds_to_formation_energy_eV": 0.25}, "unpaired_electrons": {"+2": 0, "+1": 1, "0": 0}, "capture_of_a_carrier": {"charge_before": 1, "captures": "electron", "zero_phonon_line_eV": 1.83, "relaxation_energy_eV": 0.78, "mean_phonon_energy_meV": 23, "huang_rhys_factor": 34.0, "classical_barrier_to_nonradiative_capture_eV": 0.35, "emission_peak_if_radiative_eV": 1.05, "emission_width_at_300_K_eV": 0.49}}, "ground_state": {"method": "r²SCAN+rVV10", "program": "our DFT code", "energy_above_hull_meV_per_atom": 0, "magnetic_order": "none"}, "notes_on_the_results": {"notes": ["Charges from +2 to 0 were calculated, in a supercell of 56 atoms whose images lie 12.7 Å apart. There, at one mean-value k-point, away from Γ, VASP relaxed seven defect structures with PBEsol, and then, with r²SCAN+rVV10, the best at each charge that the defect held. A relaxation stops, often at its first step in the second functional, once it is predicted to gain under 4 meV more in the first or 8 meV in the second, and that gain is counted. One that runs out of steps may have up to 50 meV left. The size correction (after Kumagai and Oba) uses a static permittivity of 10.8 to 11.2 by axis. Of three sites it is on the one that is lowest at a charge of +2, by 0.03 and 0.24 eV in PBEsol. Its other charges were started only there, and on another site its levels may differ.", "Aligned by the mean electrostatic potential, HSE06's valence-band top lies 0.32 eV below r²SCAN+rVV10's, and its conduction-band bottom 0.25 eV above r²SCAN+rVV10's, whose gap is 2.12 eV with the supercell's settings. Unless it is said below, a deep level stays put while those edges move, so its depth changes by that edge's shift.", "At a charge of +2, its nearest Ge (at first 2.36 Å away) moves about 0.7 Å outwards. At a charge of +1, with one unpaired electron and 72% of the atoms' spin on one Ge and two Se, its nearest Ge (at first 2.36 Å away) moves about 0.1 Å outwards. At a charge of 0, its nearest Ge (at first 2.36 Å away) moves about 0.3 Å inwards.", "At a charge of +1 the defect can capture an electron from the conduction-band bottom, which frees 1.83 eV. The atoms then move, by 4.8 amu^½ Å in mass-weighted distance, and give 0.78 eV to phonons, so the emission peaks at 1.05 eV. Of that relaxation, 0.15 eV is the correction for the cell's size, mostly for the ions' polarisation beyond it. The motion and its forces are only those within the cell. By the forces that set off that motion, the phonons' mean energy is 23 meV, and so the Huang–Rhys factor is 34. That makes the band 0.31 eV wide at half its height in the cold, and 0.49 eV at 300 K. The two states' parabolas cross 0.35 eV up, which is the classical barrier to capture without light. Any error in HSE06's gap passes into these energies. Stiff modes rule the phonons' mean energy, so the Huang–Rhys factor is a lower bound. In our tests in GaN, this method's emission peaks were 0.15 to 0.9 eV too low.", "No run was made at a negative charge, since the search stops where PBEsol shows no level of the defect's own for more electrons, so such a state isn't ruled out.", "A separate search, for the crystal's doping limits, found this defect lower, with a formation energy at the valence-band top of 6.32 eV at a charge of −2, though perhaps on another site. So a stable charge or a level may be missing or wrong here.", "The charge +1 is stable by only 0.09 eV, which is within this method's error, so it may not be stable at all. HSE06 often makes so wide a gap too narrow, by a few tenths of an eV or, in the widest, by over 2 eV, so levels may lie further from one edge or both than is given, and one just inside the true gap may be missed. The edges' error also passes into the formation energies of charged states, and of those with a shallow or localised carrier."]}, "run_times": {"this_property": ["Our DFT code, r²SCAN single point, 2 runs (14 atoms): 21 s (32 k-points) and 46 s (96 k-points) on 4 vCPUs (Intel Xeon Platinum 8488C).", "Our DFT code, r²SCAN single point with band energies (14 atoms, 32 k-points, bands at 54 k-points): 19 s on 16 vCPUs (AMD EPYC).", "Our DFT code, r²SCAN single point with band energies, 2 runs (14 atoms): 19 s (32 k-points, bands at 8 k-points) and 31 s (63 k-points, bands at 4 k-points) on 4 vCPUs (AMD EPYC).", "Our DFT code, HSE06 single point with band energies (14 atoms, 32 k-points, bands at 1 k-point): 2.8 min on 16 vCPUs (AMD EPYC).", "Our DFT code, r²SCAN DFPT Γ-point phonons, permittivity and Born charges with their ground state (14 atoms, 48 k-points, further k-points of its own for the field's response): 1.7 min on 16 vCPUs (AMD EPYC).", "pydefect, finite-size charge corrections, 9 runs: 2 to 3 s each on 4 vCPUs, summing to 20 s.", "Its runs, timed or not, include those on the perfect crystal, and any on an element, but not those behind its hull of competing phases."]}}